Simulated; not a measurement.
{"formula": "YbIrIn5", "space_group": "P4/mmm", "property": "plasma frequency and Fermi velocity", "method": {"name": "r²SCAN", "program": "The DFT code and BoltzTraP2 26.3.1", "known_error": "In our tests on 28 metals, its plasma frequencies missed the measured ones by 13% in the median and were mostly too high, most of all in the magnets Fe and FeSn, at 1.7 and 2.6 times the measured."}, "notes": ["BoltzTraP2 interpolated the bands from 128 irreducible k-points. The sums over the Fermi surface are at 300 K, without spin–orbit coupling. The plasma frequency is Drude's, unscreened. All electrons are taken to have one mean free path λ, which isn't calculated. Correlations that make electrons heavier are left out.", "The remaining notes are on the crystal's structure and ground state.", "r²SCAN binds trivalent Yb too weakly, by about 0.6 eV for each Yb atom beyond its usual error, and divalent YbCl₂ by 0.4, in our tests against measurement. It also puts Yb's filled 4f levels too high, which narrows the gap of a compound of divalent Yb or closes it."], "values": {"plasma_frequency_eV": 4.4, "rms_fermi_velocity_1e5_m_per_s": 6.78, "resistivity_times_mean_free_path_1e-16_ohm_m2": 18.0, "lowest_plasma_frequency_eV": 3.98, "highest_plasma_frequency_eV": 4.6, "resistivity_times_mean_free_path_along_best_axis_1e-16_ohm_m2": 16.5, "resistivity_times_mean_free_path_along_worst_axis_1e-16_ohm_m2": 22.0}, "structure": {"cell": {"a": 4.635, "c": 7.448}, "sites": [["Yb", "1a", 0, 0, 0], ["Ir", "1b", 0, 0, 0.5], ["In", "1c", 0.5, 0.5, 0], ["In", "4i", 0, 0.5, 0.2996]], "relaxed_in": "r²SCAN", "starting_structure": "a measured one from the Crystallography Open Database"}, "ground_state": {"method": "r²SCAN", "program": "dft", "energy_above_hull_meV_per_atom": 0, "magnetic_order": "none"}, "notes_on_the_results": {"notes": ["The plasma frequency is 4.60 eV in the ab plane and 3.98 along c, with a root mean square of 4.40. On their own k-mesh, these sums have 0.37 states per eV and atom at the Fermi level.", "The resistivity times λ is 16.5 × 10⁻¹⁶ Ω m² in the ab plane and 22.0 along c, with a harmonic mean of 18.0.", "The remaining notes are on the crystal's structure and ground state.", "Spin–orbit coupling takes the ground state's density of states at the Fermi level from 0.37 to 0.49 per eV per atom."]}, "run_times": {"this_property": ["r²SCAN single point with band energies, 2 runs (7 atoms, 294 k-points): 22 s (bands at 60 k-points) and 30 s (bands at 128 k-points) on 4 vCPUs (AMD EPYC).", "r²SCAN single point with band energies (7 atoms, 294 k-points, bands at 320 k-points): 13 s on 16 vCPUs (AMD EPYC).", "BoltzTraP2, band interpolation and Boltzmann transport, 2 runs (7 atoms, 7 bands): 13 s (128 irreducible k-points) and 14 s (60 irreducible k-points) on 4 vCPUs (Intel Xeon).", "Together these used 8.7 vCPU-minutes."]}}